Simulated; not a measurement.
{"material": "Co(0001) on WO₃(010) (monoclinic tungsten trioxide structure)", "family": "metal films on oxides and halides", "design": {"metal": "Co(0001)", "substrate": "WO3(010)"}, "interface": "Co(0001) on WO₃(010) (monoclinic tungsten trioxide structure)", "metal_structure": "hcp", "model": "A clean film on a clean face, at 0 K. It is strained to a common cell with at least six of its atoms to a layer, and never to a smaller one or a multiple of that, even where the two lattices match, so it usually meets the face at many different sites. The work of adhesion is the work to part them, or twice the metal's surface energy if that is less. The contact angle follows from it by the Young–Dupré equation.", "method": "r²SCAN+rVV10 with PAW at 450 eV, in the DFT code. The learned potential PET-MAD searched for the face's reconstruction and the film's placing, and DFT relaxed the lowest that it found, with the ceramic's lower half held and the film's outer layers rigid. There is no dipole correction. Each material's crystal and surface energy, and an insulator's band edges, were calculated once beforehand, and aren't among this design's timed runs.", "check_against_measurements": {"summary": "The work of adhesion was compared with published wetting, mostly read at second hand (Harding 1970, Ogino 1973, Li 1992, Gladkikh 2015, and others). Nearly all is of liquid drops, whose works were divided by 0.78, the median ratio of the liquids' measured tensions to the calculated surface energies. On 46 pairs, changes were 0.73 J/m² off, against 0.84 for predicting none, but changes of substrate alone were no better than predicting none, and Fe, Co and Ni on silica came out about 1 J/m² too low. So the least change is supported only for a change of metal. A single contact angle, fitted to all pairs, does better, at 0.60. Pairs that reacted in the laboratory were left out, though some are allowed here, such as Ti on MgO. The angle was not scored, and the height and the barrier are unchecked. Three pairs that were found later, on Y₂O₃ and BaTiO₃, were missed by 0.4 to 0.6 J/m², and leave those figures nearly as they are. Only 16 of the listed crystals were compared, so the rest are unchecked, as are films of Sb, Bi and compounds.", "properties": {"work of adhesion": {"bar": "missed, with an error in a change of 0.73 J/m² where at most 0.45 was allowed, and 73% of signs right where 80% were needed", "least_change_taken_as_resolved": "0.8 J/m²"}}, "failed": {"a work of adhesion's change between two substrates": "an error in a change of 0.68 J/m², against a bar of 0.45 and 0.60 for predicting no change"}}, "warnings": ["A barrier below about 1 eV may be no barrier at all, since r²SCAN's Fermi level stops near its own conduction edge, which lies up to 0.8 eV below HSE06's.", "The pair was screened for reactions by a potential with no spin, which can miss this metal's.", "There is no Hubbard U, and no spin unless the metal is a magnet, so electrons that pass to the oxide's cations are poorly described."], "caution": "Some of these results are doubtful; see the notes after them.", "work_of_adhesion_J_per_m2": 1.0, "work_to_part_J_per_m2": 1.0, "work_to_part_before_sides_relax_J_per_m2": 2.14, "work_to_part_by_PET_MAD_J_per_m2": 0.94, "given_back_as_sides_relax_J_per_m2": {"film": 0.06, "ceramic": 1.08}, "contact_angle_degrees": 127, "metal_surface_energy_J_per_m2": 2.55, "ceramic_surface_energy_mean_of_both_faces_J_per_m2": 0.78, "first_layer_above_highest_ceramic_atom_angstrom": 1.36, "first_layer_to_nearest_ceramic_atom": {"Co–O": {"least_angstrom": 1.91, "mean_angstrom": 2.6, "film_atoms": 21, "film_atoms_near_the_least": 11, "near_means_within_angstrom": 0.35}, "Co–W": {"least_angstrom": 3.46, "mean_angstrom": 3.74, "film_atoms": 21, "film_atoms_near_the_least": 14, "near_means_within_angstrom": 0.35}}, "in_the_top_angstrom_of_a_cell_of_the_bare_face": "2 O", "area_angstrom2": 110.9, "film_principal_strains": [0.0351, -0.0306], "angle_as_laid_between_film_shortest_in_plane_bond_and_face_shortest_repeat_degrees": 0.0, "k_mesh": [4, 2, 1], "electron_barrier_with_HSE06_edges_eV": -0.01, "ceramic_HSE06_gap_on_its_mesh_eV": 3.1, "barrier_range_over_the_middle_atoms_eV": 0.69, "barrier_definition": "The bulk's HSE06 conduction edge, lined up on the electrostatic potential at the slab's middle atoms, less the slab's r²SCAN+rVV10 Fermi level. The range is the span of those atoms' line-ups. That span is between single sites of a thin, relaxed slab, and isn't the mean's error. In 173 test designs the innermost atoms alone moved the mean by at most about 0.25 eV.", "bulk_HSE06_and_r2SCAN_edges_seconds_on_16_CPUs": 1172, "crystals": ["WO₃ is indexed in P21/c, with a = 7.277 Å, b = 7.432 Å, c = 10.402 Å, β = 132.9°, as DFT relaxed it. It started from the Crystallography Open Database's entry 2106382, which PET-MAD relaxed first."], "structure_relaxed_by_PET_MAD": {"cell_angstrom": [[-4.955, 5.329, 0.0], [-10.892, -10.657, 0.0], [0.0, 0.0, 33.844]], "elements": ["O", "O", "O", "O", "O", "O", "O", "O", "O", "O", "W", "W", "O", "O", "W", "W", "W", "W", "O", "O", "W", "W", "O", "O", "O", "O", "O", "O", "O", "O", "O", "O", "O", "O", "O", "O", "O", "O", "O", "O", "O", "O", "W", "W", "O", "O", "W", "W", "W", "W", "O", "O", "W", "W", "O", "O", "O", "O", "O", "O", "O", "O", "O", "O", "O", "O", "O", "O", "O", "O", "O", "O", "O", "O", "W", "W", "O", "O", "W", "W", "W", "W", "O", "O", "W", "W", "O", "O", "O", "O", "O", "O", "O", "O", "O", "O", "O", "O", "O", "O", "O", "O", "O", "O", "O", "O", "W", "W", "O", "O", "W", "W", "W", "W", "O", "O", "W", "W", "O", "O", "O", "O", "O", "O", "O", "O", "O", "O", "Co", "Co", "Co", "Co", "Co", "Co", "Co", "Co", "Co", "Co", "Co", "Co", "Co", "Co", "Co", "Co", "Co", "Co", "Co", "Co", "Co", "Co", "Co", "Co", "Co", "Co", "Co", "Co", "Co", "Co", "Co", "Co", "Co", "Co", "Co", "Co", "Co", "Co", "Co", "Co", "Co", "Co", "Co", "Co", "Co", "Co", "Co", "Co", "Co", "Co", "Co", "Co", "Co", "Co", "Co", "Co", "Co", "Co", "Co", "Co", "Co", "Co", "Co", "Co", "Co", "Co", "Co", "Co", "Co", "Co", "Co", "Co", "Co", "Co", "Co", "Co", "Co", "Co", "Co", "Co", "Co", "Co", "Co", "Co"], "positions_angstrom": [[-7.886, 0.267, 5.506], [-13.332, -5.062, 5.506], [-4.631, 2.788, 5.5], [-10.078, -2.541, 5.5], [-6.612, -3.973, 7.449], [-12.058, -9.302, 7.449], [-1.372, -1.205, 7.168], [-6.818, -6.534, 7.168], [-6.393, -1.299, 7.172], [-11.839, -6.628, 7.172], [-2.588, -0.074, 7.977], [-8.034, -5.403, 7.977], [-6.269, 1.454, 7.33], [-11.715, -3.875, 7.33], [-5.461, -2.696, 7.947], [-10.907, -8.024, 7.947], [-4.825, 2.874, 7.171], [-10.271, -2.454, 7.171], [-3.939, -1.248, 7.955], [-9.386, -6.576, 7.955], [-7.607, 0.231, 7.167], [-13.053, -5.098, 7.167], [-3.675, 1.396, 7.634], [-9.122, -3.933, 7.634], [-3.988, -3.794, 7.674], [-9.434, -9.123, 7.674], [-14.489, -6.492, 7.599], [-9.043, -1.163, 7.599], [-5.77, -2.612, 9.642], [-11.216, -7.94, 9.642], [-2.152, -0.018, 9.65], [-7.598, -5.347, 9.65], [-7.35, 0.025, 9.49], [-12.796, -5.304, 9.49], [-5.255, 2.887, 9.48], [-10.701, -2.441, 9.48], [-4.104, -1.154, 11.272], [-9.55, -6.483, 11.272], [-3.635, 1.543, 11.218], [-9.081, -3.785, 11.218], [-3.922, -3.795, 11.185], [-9.368, -9.124, 11.185], [-2.76, -0.066, 11.748], [-8.206, -5.394, 11.748], [-9.214, -1.071, 11.279], [-14.661, -6.399, 11.279], [-5.391, -2.744, 11.793], [-10.837, -8.072, 11.793], [-4.925, 2.899, 11.188], [-10.371, -2.43, 11.188], [-11.989, -9.434, 11.836], [-6.543, -4.106, 11.836], [-7.568, 0.192, 11.204], [-13.015, -5.136, 11.204], [-6.404, 3.903, 11.801], [-11.85, -1.425, 11.801], [-6.691, -1.37, 11.801], [-12.137, -6.699, 11.801], [-6.222, 1.307, 11.624], [-11.668, -4.022, 11.624], [-4.888, -2.607, 13.429], [-10.335, -7.936, 13.429], [-2.996, 0.11, 13.436], [-8.442, -5.219, 13.436], [-8.197, 0.11, 13.567], [-13.643, -5.219, 13.567], [-4.643, 2.722, 13.574], [-10.089, -2.607, 13.574], [-6.462, -4.075, 15.237], [-11.88, -9.422, 15.226], [-1.557, -1.454, 15.179], [-7.004, -6.755, 15.155], [-6.706, -1.483, 15.191], [-12.139, -6.826, 15.166], [-2.406, 0.183, 15.521], [-7.871, -5.14, 15.535], [-6.275, 1.154, 15.203], [-11.731, -4.16, 15.208], [-5.148, -2.463, 15.506], [-10.594, -7.803, 15.552], [-5.166, 2.56, 15.202], [-10.621, -2.754, 15.201], [-4.067, -1.059, 15.599], [-9.509, -6.399, 15.612], [-7.976, -0.092, 15.252], [-13.412, -5.43, 15.25], [-3.636, 1.537, 15.728], [-9.116, -3.789, 15.769], [-3.853, -3.767, 15.706], [-9.297, -9.119, 15.755], [-14.791, -6.485, 15.712], [-9.356, -1.149, 15.714], [-5.468, -2.518, 17.369], [-10.924, -7.823, 17.397], [-2.171, 0.038, 17.36], [-7.64, -5.299, 17.378], [-7.526, -0.009, 17.393], [-12.858, -5.48, 17.392], [-5.407, 2.606, 17.361], [-10.986, -2.608, 17.364], [-3.976, -1.044, 19.029], [-9.418, -6.381, 19.152], [-3.593, 1.566, 19.224], [-9.096, -3.702, 19.069], [-8.794, 1.564, 19.315], [-14.222, -3.836, 19.115], [-2.329, 0.169, 19.253], [-7.821, -5.089, 19.263], [-9.329, -1.128, 19.174], [-14.704, -6.521, 19.17], [-5.131, -2.402, 19.204], [-10.54, -7.779, 19.262], [-5.178, 2.533, 19.073], [-10.682, -2.718, 19.061], [-11.836, -9.373, 19.451], [-6.412, -3.985, 19.438], [-7.884, -0.064, 19.087], [-13.268, -5.444, 19.073], [-6.355, 3.874, 19.555], [-11.835, -1.374, 19.677], [-6.702, -1.403, 19.577], [-12.085, -6.746, 19.732], [-6.25, 1.165, 19.548], [-11.711, -4.121, 19.547], [-4.956, -2.197, 21.226], [-10.252, -7.98, 21.218], [-2.664, -0.049, 21.206], [-8.255, -4.946, 21.213], [-7.94, 6.578, 22.489], [-16.262, -3.627, 22.481], [-11.246, 3.708, 22.445], [-8.775, 4.218, 22.336], [-6.24, 4.745, 22.451], [-14.631, -5.46, 22.526], [-14.584, 0.939, 22.426], [-12.17, 1.384, 22.497], [-9.566, 1.858, 22.5], [-7.046, 2.409, 22.55], [-4.633, 2.965, 22.524], [-18.003, -1.849, 22.517], [-15.528, -1.333, 22.516], [-12.9, -0.896, 22.536], [-10.378, -0.386, 22.545], [-7.933, 0.13, 22.525], [-10.455, 6.048, 22.522], [-13.81, -3.161, 22.43], [-11.254, -2.639, 22.525], [-13.758, 3.24, 22.515], [-17.152, 0.423, 22.502], [-9.028, 5.614, 24.405], [-6.527, 6.138, 24.397], [-12.344, 2.831, 24.388], [-9.851, 3.355, 24.421], [-7.401, 3.864, 24.399], [-4.912, 4.363, 24.402], [-15.726, 0.073, 24.38], [-13.228, 0.554, 24.469], [-10.73, 1.062, 24.402], [-8.22, 1.554, 24.418], [-5.723, 2.071, 24.428], [-8.189, 7.93, 24.406], [-16.583, -2.234, 24.433], [-14.079, -1.736, 24.421], [-11.569, -1.243, 24.422], [-9.071, -0.724, 24.43], [-11.517, 5.099, 24.405], [-14.925, -4.015, 24.424], [-12.453, -3.508, 24.378], [-14.874, 2.313, 24.393], [-18.215, -0.455, 24.411], [-7.908, 6.523, 26.341], [-16.3, -3.627, 26.341], [-11.256, 3.732, 26.341], [-8.756, 4.239, 26.341], [-6.256, 4.747, 26.341], [-14.648, -5.403, 26.341], [-14.604, 0.94, 26.341], [-12.104, 1.448, 26.341], [-9.604, 1.955, 26.341], [-7.104, 2.463, 26.341], [-4.604, 2.97, 26.341], [-17.952, -1.851, 26.341], [-15.452, -1.343, 26.341], [-12.952, -0.836, 26.341], [-10.452, -0.328, 26.341], [-7.952, 0.179, 26.341], [-10.408, 6.015, 26.341], [-13.8, -3.12, 26.341], [-11.3, -2.612, 26.341], [-13.756, 3.224, 26.341], [-17.104, 0.433, 26.341], [-9.024, 5.592, 28.344], [-6.524, 6.1, 28.344], [-12.372, 2.801, 28.344], [-9.872, 3.309, 28.344], [-7.372, 3.816, 28.344], [-4.872, 4.324, 28.344], [-15.72, 0.01, 28.344], [-13.22, 0.518, 28.344], [-10.72, 1.025, 28.344], [-8.22, 1.532, 28.344], [-5.72, 2.04, 28.344], [-8.176, 7.876, 28.344], [-16.568, -2.274, 28.344], [-14.068, -1.766, 28.344], [-11.568, -1.259, 28.344], [-9.068, -0.751, 28.344], [-11.524, 5.085, 28.344], [-14.916, -4.05, 28.344], [-12.416, -3.542, 28.344], [-14.872, 2.294, 28.344], [-18.22, -0.498, 28.344]]}, "structure_relaxed_by_DFT": {"cell_angstrom": [[-4.955, 5.329, 0.0], [-10.892, -10.657, 0.0], [0.0, 0.0, 33.844]], "elements": ["O", "O", "O", "O", "O", "O", "O", "O", "O", "O", "W", "W", "O", "O", "W", "W", "W", "W", "O", "O", "W", "W", "O", "O", "O", "O", "O", "O", "O", "O", "O", "O", "O", "O", "O", "O", "O", "O", "O", "O", "O", "O", "W", "W", "O", "O", "W", "W", "W", "W", "O", "O", "W", "W", "O", "O", "O", "O", "O", "O", "O", "O", "O", "O", "O", "O", "O", "O", "O", "O", "O", "O", "O", "O", "W", "W", "O", "O", "W", "W", "W", "W", "O", "O", "W", "W", "O", "O", "O", "O", "O", "O", "O", "O", "O", "O", "O", "O", "O", "O", "O", "O", "O", "O", "O", "O", "W", "W", "O", "O", "W", "W", "W", "W", "O", "O", "W", "W", "O", "O", "O", "O", "O", "O", "O", "O", "O", "O", "Co", "Co", "Co", "Co", "Co", "Co", "Co", "Co", "Co", "Co", "Co", "Co", "Co", "Co", "Co", "Co", "Co", "Co", "Co", "Co", "Co", "Co", "Co", "Co", "Co", "Co", "Co", "Co", "Co", "Co", "Co", "Co", "Co", "Co", "Co", "Co", "Co", "Co", "Co", "Co", "Co", "Co", "Co", "Co", "Co", "Co", "Co", "Co", "Co", "Co", "Co", "Co", "Co", "Co", "Co", "Co", "Co", "Co", "Co", "Co", "Co", "Co", "Co", "Co", "Co", "Co", "Co", "Co", "Co", "Co", "Co", "Co", "Co", "Co", "Co", "Co", "Co", "Co", "Co", "Co", "Co", "Co", "Co", "Co"], "positions_angstrom": [[-7.886, 0.267, 5.506], [-13.332, -5.062, 5.506], [-4.631, 2.788, 5.5], [-10.078, -2.541, 5.5], [-6.612, -3.973, 7.449], [-12.058, -9.302, 7.449], [-1.372, -1.205, 7.168], [-6.818, -6.534, 7.168], [-6.393, -1.299, 7.172], [-11.839, -6.628, 7.172], [-2.588, -0.074, 7.977], [-8.034, -5.403, 7.977], [-6.269, 1.454, 7.33], [-11.715, -3.875, 7.33], [-5.461, -2.696, 7.947], [-10.907, -8.024, 7.947], [-4.825, 2.874, 7.171], [-10.271, -2.454, 7.171], [-3.939, -1.248, 7.955], [-9.386, -6.576, 7.955], [-7.607, 0.231, 7.167], [-13.053, -5.098, 7.167], [-3.675, 1.396, 7.634], [-9.122, -3.933, 7.634], [-3.988, -3.794, 7.674], [-9.434, -9.123, 7.674], [-14.489, -6.492, 7.599], [-9.043, -1.163, 7.599], [-5.77, -2.612, 9.642], [-11.216, -7.94, 9.642], [-2.152, -0.018, 9.65], [-7.598, -5.347, 9.65], [-7.35, 0.025, 9.49], [-12.796, -5.304, 9.49], [-5.255, 2.887, 9.48], [-10.701, -2.441, 9.48], [-4.104, -1.154, 11.272], [-9.55, -6.483, 11.272], [-3.635, 1.543, 11.218], [-9.081, -3.785, 11.218], [-3.922, -3.795, 11.185], [-9.368, -9.124, 11.185], [-2.76, -0.066, 11.748], [-8.206, -5.394, 11.748], [-9.214, -1.071, 11.279], [-14.661, -6.399, 11.279], [-5.391, -2.744, 11.793], [-10.837, -8.072, 11.793], [-4.925, 2.899, 11.188], [-10.371, -2.43, 11.188], [-11.989, -9.434, 11.836], [-6.543, -4.106, 11.836], [-7.568, 0.192, 11.204], [-13.015, -5.136, 11.204], [-6.404, 3.903, 11.801], [-11.85, -1.425, 11.801], [-6.691, -1.37, 11.801], [-12.137, -6.699, 11.801], [-6.222, 1.307, 11.624], [-11.668, -4.022, 11.624], [-4.888, -2.607, 13.429], [-10.335, -7.936, 13.429], [-2.996, 0.11, 13.436], [-8.442, -5.219, 13.436], [-8.197, 0.11, 13.567], [-13.643, -5.219, 13.567], [-4.643, 2.722, 13.574], [-10.089, -2.607, 13.574], [-6.466, -4.064, 15.33], [-11.895, -9.398, 15.297], [-1.537, -1.422, 15.126], [-6.983, -6.728, 15.147], [-6.689, -1.474, 15.15], [-12.125, -6.806, 15.138], [-2.399, 0.162, 15.606], [-7.865, -5.158, 15.65], [-6.284, 1.176, 15.178], [-11.738, -4.138, 15.191], [-5.182, -2.462, 15.641], [-10.623, -7.795, 15.646], [-5.149, 2.567, 15.203], [-10.604, -2.744, 15.206], [-4.055, -1.066, 15.682], [-9.498, -6.397, 15.684], [-7.964, -0.077, 15.248], [-13.405, -5.411, 15.249], [-3.648, 1.533, 15.76], [-9.116, -3.785, 15.787], [-3.871, -3.77, 15.731], [-9.314, -9.114, 15.764], [-14.778, -6.483, 15.708], [-9.337, -1.147, 15.715], [-5.528, -2.494, 17.43], [-10.96, -7.79, 17.44], [-2.139, -0.006, 17.392], [-7.636, -5.32, 17.446], [-7.422, -0.026, 17.331], [-12.81, -5.459, 17.337], [-5.483, 2.713, 17.31], [-10.992, -2.56, 17.337], [-3.965, -1.076, 19.085], [-9.398, -6.408, 19.257], [-3.622, 1.571, 19.119], [-9.117, -3.713, 19.079], [-8.786, 1.539, 19.302], [-14.252, -3.846, 19.1], [-2.411, 0.136, 19.339], [-7.891, -5.129, 19.4], [-9.279, -1.117, 19.086], [-14.676, -6.503, 19.126], [-5.165, -2.458, 19.368], [-10.599, -7.82, 19.379], [-5.159, 2.609, 19.004], [-10.655, -2.667, 19.027], [-11.891, -9.341, 19.517], [-6.443, -3.958, 19.53], [-7.819, -0.037, 19.016], [-13.23, -5.396, 19.014], [-6.315, 3.894, 19.652], [-11.769, -1.356, 19.756], [-6.696, -1.329, 19.682], [-12.09, -6.674, 19.768], [-6.234, 1.222, 19.484], [-11.728, -4.071, 19.502], [-4.91, -2.241, 21.247], [-10.265, -7.986, 21.254], [-2.748, 0.033, 21.204], [-8.258, -4.918, 21.277], [-7.99, 6.598, 22.638], [-16.344, -3.613, 22.557], [-11.289, 3.711, 22.565], [-8.756, 4.247, 22.496], [-6.314, 4.758, 22.591], [-14.715, -5.443, 22.685], [-14.643, 0.935, 22.57], [-12.103, 1.41, 22.607], [-9.588, 1.846, 22.67], [-7.115, 2.418, 22.698], [-4.671, 2.997, 22.705], [-18.041, -1.816, 22.674], [-15.52, -1.328, 22.68], [-12.922, -0.943, 22.673], [-10.426, -0.396, 22.701], [-7.952, 0.148, 22.703], [-10.48, 6.036, 22.677], [-13.833, -3.169, 22.555], [-11.305, -2.657, 22.68], [-13.75, 3.23, 22.648], [-17.135, 0.447, 22.67], [-9.061, 5.655, 24.549], [-6.577, 6.195, 24.552], [-12.377, 2.855, 24.541], [-9.885, 3.376, 24.556], [-7.423, 3.886, 24.546], [-4.957, 4.416, 24.605], [-15.752, 0.11, 24.588], [-13.258, 0.587, 24.58], [-10.754, 1.085, 24.584], [-8.243, 1.592, 24.615], [-5.765, 2.104, 24.621], [-8.233, 7.967, 24.616], [-16.637, -2.185, 24.576], [-14.129, -1.686, 24.572], [-11.6, -1.184, 24.611], [-9.088, -0.695, 24.615], [-11.537, 5.126, 24.591], [-14.99, -3.961, 24.555], [-12.484, -3.445, 24.589], [-14.887, 2.364, 24.574], [-18.276, -0.392, 24.603], [-7.933, 6.468, 26.622], [-16.325, -3.681, 26.622], [-11.281, 3.677, 26.622], [-8.781, 4.185, 26.622], [-6.281, 4.692, 26.622], [-14.674, -5.458, 26.622], [-14.629, 0.886, 26.622], [-12.129, 1.394, 26.622], [-9.629, 1.901, 26.622], [-7.129, 2.408, 26.622], [-4.629, 2.916, 26.622], [-17.977, -1.905, 26.622], [-15.477, -1.398, 26.622], [-12.977, -0.89, 26.622], [-10.477, -0.383, 26.622], [-7.978, 0.125, 26.622], [-10.433, 5.961, 26.622], [-13.826, -3.174, 26.622], [-11.326, -2.666, 26.622], [-13.781, 3.17, 26.622], [-17.129, 0.378, 26.622], [-9.049, 5.538, 28.626], [-6.549, 6.046, 28.626], [-12.397, 2.747, 28.626], [-9.897, 3.254, 28.626], [-7.397, 3.762, 28.626], [-4.897, 4.269, 28.626], [-15.745, -0.044, 28.626], [-13.245, 0.463, 28.626], [-10.745, 0.971, 28.626], [-8.245, 1.478, 28.626], [-5.746, 1.986, 28.626], [-8.201, 7.822, 28.626], [-16.593, -2.328, 28.626], [-14.093, -1.821, 28.626], [-11.594, -1.313, 28.626], [-9.094, -0.806, 28.626], [-11.549, 5.03, 28.626], [-14.942, -4.104, 28.626], [-12.442, -3.597, 28.626], [-14.897, 2.239, 28.626], [-18.245, -0.552, 28.626]]}, "notes_on_the_results": {"known_limit": "The size of a negative barrier is unsure. Such a value says only that this method finds no barrier, with r²SCAN+rVV10's Fermi level above even HSE06's bulk conduction edge. Electrons can then enter the ceramic and bend its bands over 1 to 3 nm, so the value depends on the depth at which it's read, which here is the middle of a thin slab. On TiO₂ and titanates, and less so on NaTaO₃ and WO₃, a negative value may come more from the line-up than from bending, as it depends on which atoms place the edge. Which atoms place the edge correctly wasn't established."}, "run_times": ["search of a film's placings with PET-MAD (212 atoms): 588 s on 16 vCPUs (AMD EPYC).", "r²SCAN+rVV10 relaxation of a slab (212 atoms): 2,233 s on 60 vCPUs (Intel Xeon).", "r²SCAN+rVV10 relaxation of a slab, 4 runs (84 to 128 atoms): 136 to 2,274 s each on 16 vCPUs (AMD EPYC).", "r²SCAN+rVV10 levels of a slab (212 atoms): 673 s on 60 vCPUs (Intel Xeon)."]}